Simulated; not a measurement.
{"fragment": "C2", "formula": "C2", "face": "Rh(100)", "about": "Part of a network of reactions for the thermal atomic layer deposition of Rh on itself. The slab was cut from the crystal at rev-vdW-DF2's lattice (a = 3.811 Å), and is 7.6 Å thick, with its lowest 60% of atoms held. In rev-vdW-DF2 its surface energy is 14% above that of the lowest face that was tried, (111). In rev-vdW-DF2's tests of this slab with Cl, CO and an adatom, a finer k-mesh than the energies' moved an energy of adsorption by up to 0.01 eV (0.6%), a wider cell (where the site was the same) by 0.007 eV (0.4%), and more held layers by 0.02 eV (1.1%), where the percentages are of those energies' mean size.", "method": "Plane-wave PAW DFT. rev-vdW-DF2 made the structures and vibrations, from starts that learned potentials proposed, and r²SCAN+rVV10, optB88-vdW and RPBE are single points on those structures. optB88-vdW is close kin to rev-vdW-DF2, so their agreement shows little, and RPBE has no dispersion, so it binds large fragments too weakly. A star marks what is adsorbed. Each fragment is alone in its cell on a clean face, where a film that grows is crowded and rough. Energies are electronic, with no zero-point energy unless they say so. The slab is Rh80, with its lowest 48 atoms held, in a cell of 1.16 nm² by 22.5 Å, with a dipole correction. Its k-mesh is 2×2 shifted for structures and 3×3 for energies, which are extrapolated from a Gaussian smearing of 0.2 eV. Each energy had a search for lower electronic states. rev-vdW-DF2's also tested for a magnet, and the other methods have spin only where it found one. Free molecules and solids were relaxed in rev-vdW-DF2 too, in cells and meshes of their own, and each method has one cutoff for them and the slab. Atoms count as bonded within 1.22 times the sum of their covalent radii plus 0.1 Å, and hollows of different stacking aren't told apart. Wavenumbers are with the slab held still, so by the reduced mass the stretch of a bond to one of its atoms is too low, by up to about half where that atom is much the lighter.", "search": "The learned potential PET-MAD relaxed 40 starts, which were made by docking it at random sites. It then tried 16 changes to the lowest. Another learned potential relaxed 48 more starts. DFT relaxed 3 of the proposed structures.", "known_errors": ["Against 9 binding energies of H, O and small molecules on Ru, Rh and Ir, derived from measurements, the mean absolute error was 0.33 eV (29% of the mean size) in rev-vdW-DF2, 0.49 (43%) in r²SCAN+rVV10, 0.33 (29%) in optB88-vdW and 0.29 (25%) in RPBE. In rev-vdW-DF2, all of them were too strong. RPBE's error is mostly that of NH₃ and two alkanes, which it binds too weakly or not at all. In rev-vdW-DF2, 7 differences between them of over 0.2 eV (0.61 on average) were 25% off, and 100% had the right sign. So rev-vdW-DF2 missed our pass mark (0.2 eV and 25%, with differences under 50% off and 85% right in sign). Trends between faces are barely tested. No measured case had a halogen, a precursor or a large ligand, or was on Mo or a compound.", "No measured case had B, Si, P, a bare cluster or a C–C scission, and the error in an energy of formation grows with each atom.", "A random 75 early fragments were searched again, about three times as hard and from another seed. In rev-vdW-DF2 that found a state over 0.1 eV lower (3% of a mean formation energy) in 6 of them, by at most 0.8 eV. The larger ones among them had had about 50 to 65 starts on PET-MAD, where later ones have 112."], "formation_energy_eV": {"reaction": "2 CH4(g) → C2* + 4 H2(g)", "rev-vdW-DF2": 3.14, "r²SCAN+rVV10": 3.27, "optB88-vdW": 3.18, "RPBE": 3.78, "range": "0.64 eV, 19% of their mean size (0.13 eV without RPBE)", "signs": "agree"}, "formation_energy_per_atom_eV": {"rev-vdW-DF2": 1.57, "r²SCAN+rVV10": 1.63, "optB88-vdW": 1.59, "RPBE": 1.89}, "in_rev-vdW-DF2": {"bonded": "C to 3 Rh (×2)", "bonds_to_the_slab_Å": {"C1–Rh(s)": [1.88, 2.25, 2.25], "C2–Rh(s)": [1.88, 2.25, 2.25]}, "own_bonds_Å": {"C1–C2": 1.33}, "bader_charge_e": -0.69, "bader_charges_e": {"C1": -0.34, "C2": -0.35}, "work_function_eV": {"clean": 5.37, "with_it": 5.5}, "d_band_centre_of_the_bonded_atoms_when_clean_eV": -1.69, "largest_move_of_a_slab_atom_Å": 0.31, "wavenumbers_cm-1": "138 238 240 421 611 1426", "poses_and_their_eV_above_it_on_the_structures_mesh": [["C to 3 Rh (×2)", 0.0], ["C to 2 Rh (×2)", 0.05]], "structure_Å": "C1 0.00 0.00 1.26; C2 -0.94 0.94 1.26; Rh(s) -1.75 -0.81 0.11; Rh(s) 1.07 -1.06 0.15; Rh(s) 0.81 1.76 0.11; Rh(s) -2.01 2.01 0.15"}, "run_times": ["a search for a fragment's poses with the learned potential PET-MAD (82 atoms): 161 s on 16 vCPUs (AMD EPYC).", "relaxations with a learned potential, and not DFT (82 atoms): 6 s on one shared H100.", "rev-vdW-DF2 relaxation of a slab, 4 runs (80 to 82 atoms): 67 to 211 s each on 16 vCPUs (AMD EPYC, Intel Xeon).", "rev-vdW-DF2 single point on a slab, with a search for lower electronic states, 4 runs (80 to 82 atoms): 26 to 531 s each on 16 vCPUs (AMD EPYC).", "r²SCAN+rVV10 single point on a slab, with a search for lower electronic states, 2 runs (80 to 82 atoms): 260 to 309 s each on 16 vCPUs (Intel Xeon).", "optB88-vdW single point on a slab, with a search for lower electronic states, 2 runs (80 to 82 atoms): 89 to 98 s each on 16 vCPUs (Intel Xeon).", "RPBE single point on a slab, with a search for lower electronic states, 2 runs (80 to 82 atoms): 41 to 51 s each on 16 vCPUs (AMD EPYC, Intel Xeon).", "rev-vdW-DF2 force constants of an adsorbate by finite differences in the DFT code (82 atoms): 249 s on 16 vCPUs (AMD EPYC)."]}